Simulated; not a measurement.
{"formula": "Pb2VO2(SeO3)2Cl", "space_group": "P2_1", "property": "relaxed structure and ground state", "method": {"name": "r²SCAN+D4", "program": "dft", "in_general": "The crystal is relaxed with density functional theory in a plane-wave PAW code, using r²SCAN+D4, with spin. That is r²SCAN, a meta-GGA functional, with the D4 correction for dispersion forces. DFT starts from a learned potential's guess (PET-MAD or PET-OMat) where that lies near the starting structure, and from the starting structure too where the guess goes far. A few collinear magnetic orders are tried wherever a moment survives, and the relaxation keeps the starting symmetry unless such an order lowers it. All this is at 0 K, for perfectly ordered crystals, without zero-point energy, spin–orbit coupling or a Hubbard U. D4 adds an attraction between pairs of atoms, whose strength goes by their elements, their numbers of neighbours and their estimated charges, and a term for triples. For many elements the pairs' strength can change abruptly with the number of neighbours, which put steps of up to 40 meV per atom in the energies of their measured crystals as we scaled the cells. Such steps turned up with Be, Na, Mg, K, Ca, Cr, Mn, Fe, Co, Ni, Rb, Sr, Tc, Ru, Pd, In, Sn, Cs, Ba, Eu, Re, Os, Tl and Pb, though seldom with some of them. Smaller ones, of up to about 7 meV per atom, also turned up with some of the other elements, most often Mo and W.", "caveats": ["Spin–orbit coupling, which is left out, may narrow this gap. In our tests on 186 insulators with lead, pooled over methods from PBE and r²SCAN to hybrids and G₀W₀, it took 0.3 eV off the gap in the median, and up to 1.4."]}, "notes": ["The dispersion term of r²SCAN+D4 can change abruptly with an atom's number of neighbours. As we scaled measured crystals' cells, this put steps of up to 13 meV per atom in the energies of some with Pb. We didn't check this crystal or its elements' references for such a step. One could make its cell and energy wrong."], "values": {"volume_Å3_per_atom": 15.63, "density_g_per_cm3": 5.97, "formation_energy_eV_per_atom": -1.511, "band_gap_eV": 1.58, "least_direct_gap_eV": 1.65, "magnetic_order": "none"}, "structure": {"cell": {"a": 8.327, "b": 5.285, "c": 10.704, "beta": 111.67}, "sites": [["Pb", "2a", 0.1776, 0, 0.1837], ["Pb", "2a", 0.2926, 0.4616, 0.5066], ["V", "2a", 0.3512, 0.4761, 0.9412], ["Se", "2a", 0.1273, 0.9672, 0.8064], ["Se", "2a", 0.491, 0.4574, 0.2734], ["Cl", "2a", 0.1132, 0.9422, 0.4424], ["O", "2a", 0.0862, 0.4167, 0.2556], ["O", "2a", 0.1335, 0.238, 0.8953], ["O", "2a", 0.184, 0.7419, 0.9368], ["O", "2a", 0.327, 0.3851, 0.127], ["O", "2a", 0.3329, 0.5167, 0.7864], ["O", "2a", 0.4193, 0.7178, 0.3301], ["O", "2a", 0.4425, 0.2352, 0.3719], ["O", "2a", 0.4725, 0.1573, 0.9676]], "relaxed_in": "r²SCAN+D4", "starting_structure": "a measured one from the Crystallography Open Database", "before_relaxation": {"space_group": "P2_1", "cell": {"a": 8.333, "b": 5.317, "c": 10.71, "beta": 111.7}, "sites": [["Pb", "2a", 0.1767, 0, 0.1829], ["Pb", "2a", 0.2927, 0.458, 0.5025], ["V", "2a", 0.3467, 0.4774, 0.9432], ["Se", "2a", 0.125, 0.9668, 0.808], ["Se", "2a", 0.4919, 0.4532, 0.2748], ["Cl", "2a", 0.1195, 0.9442, 0.4466], ["O", "2a", 0.0885, 0.4186, 0.2591], ["O", "2a", 0.1312, 0.2324, 0.8981], ["O", "2a", 0.174, 0.7419, 0.9349], ["O", "2a", 0.3269, 0.3834, 0.1282], ["O", "2a", 0.3293, 0.5123, 0.7878], ["O", "2a", 0.424, 0.7131, 0.3324], ["O", "2a", 0.4433, 0.233, 0.3738], ["O", "2a", 0.4784, 0.1561, 0.9692]]}}, "measured": ["Measured at an unlisted temperature: a = 8.333 Å, b = 5.317 Å, c = 10.710 Å and β = 111.70° (Cao et al., Inorganic Chemistry, 2014; COD 4340646). The relaxed volume is 0.7% smaller. In the measured cell, the relaxed fractional coordinates put every atom within 0.08 Å of its measured place."], "notes_on_the_results": {"notes": ["Relaxed Pb₂VO₂(SeO₃)₂Cl: space group P2_1, 28 atoms in the primitive cell, 15.63 Å³ per atom, 5.97 g/cm³", "Neighbours: Pb1 has 6 O at 2.53 to 2.99 Å and 1 Cl at 3.02 Å [1 more O at 3.08 Å]. Pb2 has 6 O at 2.53 to 2.90 Å and 2 Cl at 2.90 and 3.08 Å [1 more Cl at 3.62 Å]. V has 6 O (2 at 1.62 to 1.72 and 4 at 1.93 to 2.13 Å, the nearest two 104° apart) [VO₆ octahedron, uneven bonds, angles 73 to 104°]. Se1 and Se2 have 3 O at 1.67 to 1.76 Å [SeO₃ trigonal pyramid]. Cl has 3 Pb (1 at 2.90, 1 at 3.02 and 1 at 3.08 Å). O1 has 1 Se at 1.67 Å and 2 Pb at 2.54 and 2.61 Å. O2 and O3 have 1 Se at 1.71 to 1.76 Å, 1 V at 1.97 to 2.11 Å (Se–O–V 118 to 119°) and 1 Pb at 2.78 to 2.99 Å. O4 has 1 Se at 1.70 Å, 1 V at 2.13 Å (Se–O–V 119°) and 1 Pb at 2.57 Å. O5 has 1 V at 1.62 Å and 1 Pb at 2.90 Å (V–O–Pb 167°). O6 and O7 have 1 Se at 1.70 to 1.72 Å and 3 Pb at 2.53 to 2.83 Å. O8 has 2 V at 1.72 and 1.93 Å (149° apart). The shortest V–V distance is 3.52 Å.", "DFT ends in this structure both from the starting structure and from a learned potential's guess.", "Formation energy: −1.511 eV per atom, from fcc Pb (space group Fm-3m), bcc V (space group Im-3m), trigonal Se (space group P3_121), Cl₂ molecules and O₂ molecules.", "Magnetism: no moments survive from a start with parallel spins.", "Band gap (r²SCAN+D4): 1.58 eV, indirect, from a point near k = (0, 0.33, 0.5) to Γ. The least direct gap is 1.65 eV, at the zone-boundary point k = (0, 0, 0.5). Spin–orbit coupling, which is left out, may narrow this gap. In our tests on 186 insulators with lead, pooled over methods from PBE and r²SCAN to hybrids and G₀W₀, it took 0.3 eV off the gap in the median, and up to 1.4. Here k is in the reciprocal axes of the conventional cell."]}, "run_times": {"this_calculation": ["The learned potential PET-OMat, first guess at the structure, which DFT may not use (28 atoms): 10 s on 4 vCPUs (Intel Xeon).", "r²SCAN+D4 single point, 3 runs (28 atoms): from 13 s (24 k-points, spin-polarised) to 20 s (96 k-points) on 16 vCPUs (AMD EPYC), summing to 47 s.", "r²SCAN+D4 relaxation, 2 runs (28 atoms): 14 s (12 k-points, 7 steps) and 27 s (24 k-points, 13 steps) on 16 vCPUs (AMD EPYC).", "r²SCAN+D4 single point with band energies, 2 runs (28 atoms, 24 k-points): 20 s (bands at 20 k-points) and 34 s (bands at 58 k-points) on 16 vCPUs (Intel Xeon).", "Together these used 39 vCPU-minutes."]}}